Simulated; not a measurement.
{"formula": "BaBiTeO6", "space_group": "P312", "property": "plasma frequency and Fermi velocity", "method": {"name": "r²SCAN", "program": "The DFT code and BoltzTraP2 26.3.1", "known_error": "In our tests on 28 metals, its plasma frequencies missed the measured ones by 13% in the median and were mostly too high, most of all in the magnets Fe and FeSn, at 1.7 and 2.6 times the measured."}, "notes": ["BoltzTraP2 interpolated the bands from 416 irreducible k-points. The sums over the Fermi surface are at 300 K, without spin–orbit coupling. The plasma frequency is Drude's, unscreened. All electrons are taken to have one mean free path λ, which isn't calculated. Correlations that make electrons heavier are left out.", "These are the figures of the magnetic order that is given, and can change much with that order.", "The remaining notes are on the crystal's structure and ground state.", "Without a U, r²SCAN can turn an insulating oxide or halide with moments into a metal.", "r²SCAN can give a metal moments that are too large, or that the real one lacks, and can choose the wrong order.", "By the formula's charges, its Bi or Te has a partly filled s shell, so in the real crystal those ions may split into two valences, and have no moments. In our tests the lowest forms of BaBiO₃, SrBiO₃ and BiO₂ had two Bi sites and no moments."], "caution": "Some of these results are doubtful; see the notes after them.", "structure": {"cell": {"a": 5.614, "c": 5.653}, "sites": [["Ba", "1a", 0, 0, 0], ["Bi", "1d", "1/3", "2/3", 0.5], ["Te", "1f", "2/3", "1/3", 0.5], ["O", "6l", 0.3985, 0.0393, 0.6996]], "relaxed_in": "r²SCAN", "starting_structure": "a calculated one from the Alexandria database"}, "values": {"plasma_frequency_eV": 0.76, "rms_fermi_velocity_1e5_m_per_s": 1.32, "resistivity_times_mean_free_path_1e-16_ohm_m2": 150, "lowest_plasma_frequency_eV": 0.48, "highest_plasma_frequency_eV": 0.86, "resistivity_times_mean_free_path_along_best_axis_1e-16_ohm_m2": 118, "resistivity_times_mean_free_path_along_worst_axis_1e-16_ohm_m2": 329, "spin_polarisation_of_current_percent": -60}, "ground_state": {"method": "r²SCAN", "program": "dft", "energy_above_hull_meV_per_atom": 61, "magnetic_order": "ferromagnetic", "kind_of_order_is_decided_in_this_method": false}, "notes_on_the_results": {"notes": ["The plasma frequency is 0.86 eV in the ab plane and 0.48 along c, with a root mean square of 0.76.", "The resistivity times λ is 118 × 10⁻¹⁶ Ω m² in the ab plane and 329 along c, with a harmonic mean of 150.", "The mean plasma frequency is 0.34 eV for the majority spin and 0.68 eV for the minority spin, which add in squares. In these sums the two spins have 0.17 and 0.04 states per eV and atom, with root-mean-square velocities of 0.66 and 2.70 × 10⁵ m/s. With one relaxation time, the current's spin polarisation is 60%, in favour of the minority spin.", "In this method it has few carriers, whose number rests on a slight overlap of the bands, so these figures are only rough.", "The remaining notes are on the crystal's structure and ground state.", "The magnetic order is undecided, since no order with opposed spins was tried."]}, "run_times": {"this_property": ["r²SCAN single point with band energies, 5 runs (9 atoms, 9×9×9 k-mesh, spin-polarised): from 21 s (bands at 193 k-points) to 64 s (bands at 320 k-points) on 16 vCPUs, summing to 3.5 min.", "BoltzTraP2, band interpolation and Boltzmann transport, 3 runs (9 atoms, 2 bands): from 2 s (81 irreducible k-points) to 3 s (416 irreducible k-points) on 4 vCPUs (Intel Xeon), summing to 7 s.", "Together these used 56 vCPU-minutes."]}}